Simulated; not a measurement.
{"formula": "ScHfZn3", "space_group": "Cmcm", "property": "plasma frequency and Fermi velocity", "method": {"name": "r²SCAN", "program": "The DFT code and BoltzTraP2 26.3.1", "known_error": "In our tests on 28 metals, its plasma frequencies missed the measured ones by 13% in the median and were mostly too high, most of all in the magnets Fe and FeSn, at 1.7 and 2.6 times the measured."}, "notes": ["BoltzTraP2 interpolated the bands from 1573 irreducible k-points. The sums over the Fermi surface are at 300 K, without spin–orbit coupling. The plasma frequency is Drude's, unscreened. All electrons are taken to have one mean free path λ, which isn't calculated. Correlations that make electrons heavier are left out."], "values": {"plasma_frequency_eV": 3.9, "rms_fermi_velocity_1e5_m_per_s": 3.68, "resistivity_times_mean_free_path_1e-16_ohm_m2": 13.0, "lowest_plasma_frequency_eV": 2.22, "highest_plasma_frequency_eV": 5.14, "resistivity_times_mean_free_path_along_best_axis_1e-16_ohm_m2": 8.35, "resistivity_times_mean_free_path_along_worst_axis_1e-16_ohm_m2": 33.2}, "structure": {"cell": {"a": 3.219, "b": 25.816, "c": 4.223}, "sites": [["Sc", "4c", 0, 0.0739, 0.25], ["Hf", "4c", 0, 0.784, 0.25], ["Zn", "4c", 0, 0.3796, 0.25], ["Zn", "4c", 0, 0.4761, 0.25], ["Zn", "4c", 0, 0.6731, 0.25]], "relaxed_in": "r²SCAN", "starting_structure": "a calculated one from the Alexandria database"}, "ground_state": {"method": "r²SCAN", "program": "dft", "energy_above_hull_meV_per_atom": 17, "magnetic_order": "none"}, "notes_on_the_results": {"notes": ["The plasma frequency is 5.14 eV along a, 3.77 along c and 2.22 along b, with a root mean square of 3.90. On their own k-mesh, these sums have 0.76 states per eV and atom at the Fermi level.", "The resistivity times λ is 8.35 × 10⁻¹⁶ Ω m² along a, 12.5 along c and 33.2 along b, with a harmonic mean of 13.0."]}, "run_times": {"this_property": ["r²SCAN single point with band energies, 7 runs (10 atoms, 405 k-points): from 8 s (bands at 96 k-points) to 32 s (bands at 1,573 k-points) on 16 vCPUs (AMD EPYC), summing to 2.4 min.", "BoltzTraP2, band interpolation and Boltzmann transport, 4 runs (10 atoms, 10 bands): from 5 s (96 irreducible k-points) to 18 s (1,573 irreducible k-points) on 4 vCPUs, summing to 35 s.", "Together these used 41 vCPU-minutes."]}}